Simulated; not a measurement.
{"material": "amorphous Hf₈₅Ba₁₅ oxide", "nominal_atomic_percent": {"Ba": 5.26, "Hf": 29.82, "O": 64.91}, "how_its_cells_were_made": "The learned potential PET-MAD-S 1.6 cooled 6 melts of about 101 atoms (starting temperature 4400 to 4500 K) at 97 to 99 K/ps, with its pressure corrected to DFT's, to 45% of their starting temperature, and then to 300 K in a few ps. VASP, in r²SCAN+rVV10 without spin, then relaxed each glass's atoms and volume at 0 K. Springs kept the hot anions from pairing. So fast a quench leaves more disorder than a real glass has, and the composition may really crystallise or unmix.", "cell": "Number 3 of 6. One cell's values scatter about the glass's.", "atoms_in_the_cell": {"Ba": 6, "Hf": 30, "O": 66}, "structure": {"method": "A learned potential's quench, last relaxed in r²SCAN+rVV10 by our DFT code.", "cubic_cell_side_angstrom": 11.297, "positions_angstrom": {"Ba": [[9.84, 6.85, 9.2], [0.57, 4.87, 1.09], [1.55, 10.13, 4.26], [1.32, 5.96, 5.18], [4.43, 1.03, 5.59], [7.87, 2.42, 4.33]], "Hf": [[5.01, 9.57, 8.48], [5.26, 4.85, 5.66], [6.11, 6.12, 8.6], [6.35, 8.02, 0.01], [2.48, 6.9, 9.54], [9.41, 8.22, 2.26], [6.4, 9.83, 3.03], [11.11, 10.95, 10.28], [0.81, 8.59, 1.08], [10.15, 10.51, 6.98], [6.76, 2.94, 7.93], [9.95, 2.55, 9.74], [3.09, 3.19, 3.32], [0.28, 2.16, 4.32], [10.29, 3.78, 6.85], [3.09, 4.1, 8.53], [7.24, 10.01, 6.14], [7.74, 11.24, 9.82], [4.32, 1.39, 9.69], [3.6, 7.54, 2.08], [5.66, 1.56, 1.36], [1.17, 1.27, 7.35], [8.56, 6.84, 5.8], [3.48, 10.46, 0.51], [9.3, 0.23, 1.7], [7.6, 4.54, 0.16], [4.64, 8.01, 5.34], [6.79, 6.37, 3.14], [1.76, 9.21, 7.48], [4.28, 4.74, 0.16]], "O": [[8.59, 0.14, 6.15], [6.05, 8.1, 9.25], [11.16, 8.76, 2.91], [7.52, 6.45, 10.76], [5.12, 9.66, 6.48], [6.11, 0.96, 10.66], [10.54, 1.81, 7.86], [2.72, 8.26, 5.79], [3.1, 4.22, 1.6], [3.93, 10.68, 9.75], [7.36, 9.71, 11.11], [3.71, 1.19, 0.43], [8.37, 3.45, 6.93], [4.92, 2.32, 3.07], [0.32, 1.56, 10.31], [5.18, 10.88, 1.83], [2.31, 5.76, 7.8], [10.1, 3.33, 4.87], [6.46, 11.07, 4.54], [10.42, 9.95, 0.73], [7.66, 5.0, 2.11], [5.22, 6.67, 6.73], [0.16, 9.09, 6.33], [7.56, 1.2, 1.93], [1.52, 10.12, 11.07], [4.5, 6.16, 9.94], [10.18, 5.84, 6.35], [5.19, 6.32, 1.33], [4.85, 6.29, 4.04], [6.9, 10.39, 8.18], [4.5, 8.71, 0.39], [2.27, 1.46, 3.97], [8.86, 8.82, 6.46], [8.86, 7.0, 3.71], [5.01, 4.43, 7.71], [0.59, 10.78, 8.36], [9.37, 3.75, 0.02], [4.36, 3.36, 9.97], [10.49, 7.25, 0.81], [7.14, 8.05, 1.97], [9.52, 10.36, 8.99], [2.51, 9.4, 1.97], [5.9, 3.55, 0.66], [10.51, 1.18, 2.88], [2.72, 2.12, 8.38], [6.95, 4.38, 9.4], [2.33, 4.87, 10.27], [5.45, 1.38, 8.05], [0.9, 8.01, 9.02], [7.78, 6.52, 7.61], [6.78, 8.38, 4.78], [1.97, 6.87, 2.83], [8.1, 1.87, 9.08], [3.51, 4.12, 5.01], [2.53, 11.0, 6.83], [2.2, 7.25, 0.28], [0.09, 0.51, 5.72], [0.99, 3.04, 6.31], [6.02, 3.03, 5.92], [8.5, 10.03, 2.78], [7.15, 5.47, 4.97], [4.6, 8.8, 3.42], [9.32, 0.73, 11.02], [3.43, 8.35, 8.45], [10.51, 4.29, 8.85], [1.1, 3.75, 3.36]]}}, "density": {"method": "The volume that VASP's r²SCAN+rVV10 gave after the learned potential's quench.", "known_error": "It was 4% from the measured density (root mean square) in 45 oxide glasses and dense films.", "g_per_cm3": 8.33}, "thermal_conductivity": {"method": "Calculated by the harmonic theory of Allen and Feldman, in r²SCAN+rVV10 without spin, by our plane-wave PAW DFT code. That relaxed the cell's atoms again at its volume, to 0.003 eV/Å, and found its force constants by perturbation theory, at 500 eV and Γ. They were interpolated to 4×4×4 wavevectors, with the long-ranged forces of the Born charges. A mode's diffusivity sums its couplings to the others by the heat flux, and we gave that sum's delta function a Gaussian's standard deviation of 1 meV, which is four spacings of the lower half of the modes. The modes have Bose–Einstein statistics, and the structure is frozen at every temperature. Anharmonicity, the long free paths of sound waves, any electrons' heat and a film's interfaces are left out.", "known_error": "It usually reads low, and it failed its check on films. For about 55 bulk oxide glasses at room temperature, it gave a median 0.8 of the measured value, and 0.65 to 1.1 for eight in ten. About a quarter of those were measured as diffusivities, which we multiplied by our own heat capacities. For 19 oxide and nitride films the median was 0.8 too, but that range was 0.5 to 1.6, and it predicted the changes between one laboratory's films no better than assuming none. In–Zn and In–Ga–Zn oxides read 0.45 to 0.75, and no oxide of Hf or Zr could be checked. Other temperatures are nearly unchecked, and the cold values can be much lower still, as Si₃N₄'s was at 100 K.", "cautions": ["Some of these results are doubtful; see the notes after them."], "at_300_k_w_per_m_k": 0.684, "along_x_y_and_z_at_300_k_w_per_m_k": [0.72, 0.648, 0.684], "by_temperature_w_per_m_k": {"100 K": 0.364, "150 K": 0.482, "200 K": 0.572, "250 K": 0.637, "300 K": 0.684, "400 K": 0.742, "500 K": 0.774, "600 K": 0.794}, "notes_on_the_results": {"cautions": ["In this cell, some interpolated modes away from Γ are imaginary, and are left out."]}}, "dielectric_response": {"method": "Perturbation theory in r²SCAN+rVV10 by our DFT code, on a shifted 2×2×2 mesh, with the ions' part from the harmonic modes at Γ. One soft mode can dominate that part in a cell.", "known_error": "These weren't themselves checked against measurements. In 356 oxide cells both constants were a median 2% above those of a method in VASP, whose static constant erred by about 25% against measured oxides. That one was 1.6 to 1.8 times too high for five of nine films with much La or Zr, and only 0.4 to 0.6 of the four highest measured constants, those of Nb₂O₅, SrTa₂O₆, LaLuO₃ and a bismuth borate.", "electronic_dielectric_constant": 3.98, "static_dielectric_constant": 18.3, "mean_born_charges_e": {"Ba": 2.85, "Hf": 4.79, "O": -2.43}}, "run_times": ["r²SCAN+rVV10 relaxation, perturbation theory with a field and Allen–Feldman sums in our DFT code (102 atoms): 983 s on 16 vCPUs (AMD EPYC)."]}